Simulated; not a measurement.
{"title": "A matched pair for the selective deposition of Mo: Mo(CO)₆, with no inhibitor, on H-terminated Si(110) and on SiO₂", "precursor": "Mo(CO)₆ [hexacarbonylmolybdenum]", "co-reactant": "H₂ [hydrogen]", "series": ["Selective deposition: Mo(CO)₆ [hexacarbonylmolybdenum], with no inhibitor, on two surfaces. The first is each member in turn, and the second is amorphous SiO₂ with 4.1 OH per nm²", "Selective deposition: each precursor, with no inhibitor, on two surfaces. The first is Si(110), with one H on each top Si atom, and the second is amorphous SiO₂ with 4.1 OH per nm²"], "method": "Plane-wave PAW DFT, on periodic slabs. Learned potentials quenched any glass and proposed the poses and paths, and r²SCAN+rVV10 refined the lowest, so it gives the structures, bond lengths and charges. The other functionals' energies are single points on those structures, with hybrids only where the slab has a gap. A lower pose or path may exist, and only a few sorts of first reaction were searched.", "known_errors": "Such calculations failed our test of whether they predict a measured selectivity. A kinetic rule, which we fixed beforehand, turned their energies into a call of growth on one surface, on the other, or with no selectivity. It was right for 22 of 50 published cases (44%), where always saying “no selectivity” is right for 25. Of the 25 selective cases it got 6 and had 3 backwards, and it called 9 of the other 25 selective. Where all the functionals agreed it was right for 19 of 38. On 24 further cases it got 11, as does that same guess. This tests the slabs, the energies and that rule together, and says nothing of any one energy's accuracy. The simpler comparisons of rates that are given here weren't tested themselves, and neither they nor the methods' agreement should be read as a forecast of whether or where a film grows. Each surface is one small, ideal patch, which is taken to stay as it is. A rate is that of the most reactive site that was found, however scarce, so a face with few such sites can seem as reactive as one with many. Steps, grain boundaries, dirt, later reactions, the precursor's decomposition in the gas and the growth of nuclei are left out, so a ratio of first steps' rates isn't a film's selectivity. This method's transition states missed our check against measurements: r²SCAN+rVV10 put 18 of 19, mostly of small molecules on silicon and metals, lower against the gas than experiments do, and was off by 0.38 eV on average (76% of their mean size, or 3.7 decades in a rate at 250 °C), and rev-vdW-DF2 by 0.30 eV (59%). A second check judged r²SCAN+rVV10's mean errors by pass marks that we fixed beforehand. Its measurements are mostly of small molecules, and its desorptions mostly of weakly bound ones, near 200 K. The 55 free-energy barriers to desorption from metals were 22% off, mostly too high, which passes, but is no better than guessing one value for all (rev-vdW-DF2 was 30% off, mostly too low, and misses). Without Au and Ag r²SCAN+rVV10's error is 32%, which would miss. The 31 on bare oxides and graphite were 18% off, which passes (rev-vdW-DF2 was 29% off, and misses). The 20 prefactors of desorption were 1.5 decades off, mostly too high, which only just passes, but is no better than guessing one value for all. The 16 free-energy barriers to a first reaction on metals were 26% off, mostly too low, which misses (rev-vdW-DF2 was 26% off, mostly too low, and misses). The 14 free-energy barriers to a layer's decomposition on metals were 51% off, mostly too high, which misses, and is no better than guessing one value for all (rev-vdW-DF2 was 50% off, and misses). The worst was four times too high, in a perfect layer that left its fragments no free site, and 3 more layers gave no value. The 10 chances that a precursor reacts at a collision were 4.2 decades off, too high in 8, which misses, and is no better than guessing one value for all (rev-vdW-DF2 was 4.0 decades off, too high in 8, and misses). About half of those references are our estimates from the dose that saturates a face, whereas the calculation is for its best site. The 12 chances that H₂ or CH₄ reacts at a collision with a metal were 1.6 decades off, too high in 12, which passes (rev-vdW-DF2 was 1.0 decades off, too high in 10, and passes). The 43 full layers' densities were 27% off, which misses. On metals the outcome was right for 42 of 43 molecules that react on heating, and 18 of 27 that leave whole, which misses. Another 5 of its slowest cases hadn't ended. No rate was checked for a precursor of Mo, Ru or Hf, on a native oxide, or for any precursor on a layer. The SiO₂ slab isn't in its lowest form. The values here count from the slab as it was prepared, unless they say otherwise.", "definitions": "Energies are electronic ones, in eV, with no zero-point term. A binding energy, a top and a reaction energy count from the surface and the molecule apart, and are negative where they lie lower. A reaction's top is its highest saddle, or what stands in for one, and its products may lie higher still. Its barrier is that top above the whole molecule's bound state, as it's given. No barrier was searched between that state and the gas or a path's start, so the desorption barrier is taken as the binding's size. A reaction's values are those of the site where its path was followed, and its product may lie lower at another. A table of the fastest reaction's rates takes each method's own fastest at each temperature. A star marks what is bound to the surface, and ·H a molecule or ligand that has taken up a hydrogen.", "rates": {"about": "Rates are by transition-state theory, from each named method's energies on r²SCAN+rVV10's structures, with a value for each temperature. The spread is the range of the methods' logarithms. rev-vdW-DF2 and optB88-vdW are close kin, so their agreement shows little. Gases are ideal, with their translation, rigid rotation, symmetry number and spin. Calculated vibrations are r²SCAN+rVV10's harmonic ones, of the whole molecule and of the surface's light atoms that it engages. A small imaginary one counts as real, and any under 50 cm⁻¹ is raised to that. Every site is taken to cover 0.2 nm², to match the calculated one, to ignore its neighbours and to trap each molecule that strikes it while it's empty. Desorption follows from that by detailed balance. “At once” marks a constant over kT/h, about 10¹³ s⁻¹, where this theory fails and no spread is given. A reaction's rate is how fast an unreacted site is converted for good, if that were its only reaction. A product can fall back until its by-product leaves, or until a further step uses it up, which is assumed to take a second. Only the time that a site spends unreacted is counted, so a rate can exceed that step's. The rate includes the wait for a molecule, so it can't exceed the collisions, and methods that all reach that limit may still differ on the barrier. Tunnelling, other conformers and a weakly bound molecule's free gliding are left out, so the spread isn't the whole error. These are single steps on an ideal face, and not rates of growth.", "celsius": [150, 250, 350], "pressures_Pa": {"precursor": 10, "co-reactant": 100}}, "surfaces": {"H-terminated Si(110)": {"is": "Si(110), with one H on each top Si atom", "slab's_band_edges_from_the_vacuum_eV": {"r²SCAN+rVV10": {"highest_filled": -5.3, "lowest_empty": -3.23}, "HSE06-D3(BJ)": {"highest_filled": -5.52, "lowest_empty": -3.02}}}, "SiO₂": {"is": "amorphous SiO₂ with 4.1 OH per nm²", "note": "This is one patch of 1.5 nm² of one glass, whose sites differ from each other and from other patches'. It has strained small rings, and hollows about 5 Å deep.", "slab's_band_edges_from_the_vacuum_eV": {"r²SCAN+rVV10": {"highest_filled": -8.15, "lowest_empty": -1.93}, "HSE06-D3(BJ)": {"highest_filled": -9.09, "lowest_empty": -1.75}}}}, "precursor_on_the_clean_surfaces": {"H-terminated Si(110)": {"cell": "1.25 nm², 84 atoms before the gas, 2×2 k-points and 540 eV", "doubts": ["Some of these results are doubtful; see the notes after them."], "whole_molecule": {"held_by": "no bond or hydrogen bond, going by distances", "shortest_distances_Å": {"its O to the face's Si": 3.54}, "binding_energy_eV": {"r²SCAN+rVV10": -0.33, "rev-vdW-DF2": -0.3, "optB88-vdW": -0.45, "HSE06-D3(BJ)": -0.42, "ωB97M-V": -0.39, "spread": "0.15 eV (45%)"}, "vibrations": "calculated", "desorption": {"log10_rate_constant_per_second": {"r²SCAN+rVV10": ["at once", "at once", "at once"], "rev-vdW-DF2": ["at once", "at once", "at once"], "optB88-vdW": [12.4, "at once", "at once"], "HSE06-D3(BJ)": [12.7, "at once", "at once"], "ωB97M-V": ["at once", "at once", "at once"]}}}, "fastest_reaction_by_r²SCAN+rVV10_at_250_C": {"equation": "Mo(CO)₆ → Mo(CO)₅* + CO", "sort": "loss of its CO to the gas", "lengths_at_its_top_Å": {"Mo–C, parting": 3.15}, "barrier_eV": {"r²SCAN+rVV10": 1.51, "rev-vdW-DF2": 1.5, "optB88-vdW": 1.44, "HSE06-D3(BJ)": 1.43, "ωB97M-V": 1.4, "spread": "0.11 eV (7%)"}, "top_eV": {"r²SCAN+rVV10": 1.18, "rev-vdW-DF2": 1.2, "optB88-vdW": 0.99, "HSE06-D3(BJ)": 1.0, "ωB97M-V": 1.01, "spread": "0.21 eV (18%)"}, "reaction_energy_with_the_by_product_in_the_gas_eV": {"r²SCAN+rVV10": 0.65, "rev-vdW-DF2": 0.68, "optB88-vdW": 0.53, "HSE06-D3(BJ)": 0.38, "ωB97M-V": 0.36, "spread": "0.32 eV (49%)"}, "desorption_barrier_of_the_by_product_eV": {"r²SCAN+rVV10": 0.1, "rev-vdW-DF2": 0.11, "optB88-vdW": 0.16, "HSE06-D3(BJ)": 0.13, "ωB97M-V": 0.11, "spread": "0.06 eV (60%)"}, "vibrations": "calculated", "log10_prefactor_per_second_at_250_C": 13.2}, "log10_rate_of_the_fastest_reaction_per_site_per_second": {"r²SCAN+rVV10": [-14.3, -11.4, -9.5], "rev-vdW-DF2": [-14.5, -11.6, -9.6], "optB88-vdW": [-12.0, -9.6, -7.9], "HSE06-D3(BJ)": [-12.1, -9.7, -8.0], "ωB97M-V": [-12.2, -9.8, -8.1], "spread": [2.5, 2.0, 1.7]}, "notes_on_the_results": {"doubts": ["D3's coefficients for Mo switch near these structures, by a step of about 0.09 eV for each such atom, so HSE06-D3(BJ)'s values are less sure."]}}, "SiO₂": {"cell": "1.45 nm², 101 atoms before the gas, 1×1 k-points and 540 eV", "whole_molecule": {"held_by": "2 hydrogen bonds between its O and the face's H", "shortest_distances_Å": {"its O to the face's H": 1.9}, "bader_charge_of_the_bound_molecule_e": 0.0, "binding_energy_eV": {"r²SCAN+rVV10": -0.76, "rev-vdW-DF2": -0.64, "optB88-vdW": -0.95, "HSE06-D3(BJ)": -0.89, "ωB97M-V": -0.78, "spread": "0.31 eV (41%)"}, "vibrations": "calculated", "desorption": {"log10_prefactor_per_second_at_250_C": 17.6, "log10_rate_constant_per_second": {"r²SCAN+rVV10": [9.9, 11.4, 12.3], "rev-vdW-DF2": [11.3, 12.5, "at once"], "optB88-vdW": [7.5, 9.5, 10.8], "HSE06-D3(BJ)": [8.3, 10.1, 11.3], "ωB97M-V": [9.6, 11.1, 12.2], "spread": [3.8, 3.0, null]}}}, "fastest_reaction_by_r²SCAN+rVV10_at_250_C": {"equation": "Mo(CO)₆ → Mo(CO)₅* + CO", "sort": "loss of its CO to the gas", "lengths_at_its_top_Å": {"Mo–C, parting": 3.02, "Mo–O, forming": 2.88}, "barrier_eV": {"r²SCAN+rVV10": 1.13, "rev-vdW-DF2": 1.16, "optB88-vdW": 1.09, "HSE06-D3(BJ)": 1.14, "ωB97M-V": 0.99, "spread": "0.17 eV (15%)"}, "top_eV": {"r²SCAN+rVV10": 0.37, "rev-vdW-DF2": 0.52, "optB88-vdW": 0.14, "HSE06-D3(BJ)": 0.25, "ωB97M-V": 0.22, "spread": "0.38 eV (103%)"}, "reaction_energy_with_the_by_product_in_the_gas_eV": {"r²SCAN+rVV10": 0.25, "rev-vdW-DF2": 0.41, "optB88-vdW": 0.06, "HSE06-D3(BJ)": 0.16, "ωB97M-V": 0.05, "spread": "0.36 eV (144%)"}, "desorption_barrier_of_the_by_product_eV": {"r²SCAN+rVV10": 0.11, "rev-vdW-DF2": 0.09, "optB88-vdW": 0.14, "HSE06-D3(BJ)": 0.12, "ωB97M-V": 0.11, "spread": "0.05 eV (45%)"}, "vibrations": "calculated", "log10_prefactor_per_second_at_250_C": 13.3}, "log10_rate_of_the_fastest_reaction_per_site_per_second": {"r²SCAN+rVV10": [-5.7, -4.7, -4.0], "rev-vdW-DF2": [-7.4, -6.1, -5.2], "optB88-vdW": [-2.9, -2.5, -2.1], "HSE06-D3(BJ)": [-4.2, -3.5, -3.0], "ωB97M-V": [-3.8, -3.2, -2.7], "spread": [4.5, 3.6, 3.1]}}}, "co_reactant_on_what_the_precursor_leaves_at_250_C": {"SiO₂": {"the_fragment": "It's the product of Mo(CO)₆ → Mo(CO)₅* + CO. The fragment is taken as given. By r²SCAN+rVV10 at 250 °C and 10 Pa it forms at 10^-4.7 s⁻¹ for each site. An atom that is called the face's may be the fragment's.", "cell": "1.45 nm², 112 atoms before the gas, 1×1 k-points and 540 eV", "doubts": ["Some of these results are doubtful; see the notes after them."], "whole_molecule": {"held_by": "no bond or hydrogen bond, going by distances", "shortest_distances_Å": {"its H to the face's Si": 3.43}, "bader_charge_of_the_bound_molecule_e": 0.0, "binding_energy_eV": {"r²SCAN+rVV10": -0.07, "rev-vdW-DF2": -0.12, "optB88-vdW": -0.1, "HSE06-D3(BJ)": -0.1, "ωB97M-V": -0.05, "spread": "0.07 eV"}, "vibrations": "calculated", "desorption": {"log10_prefactor_per_second_at_250_C": 11.3, "log10_rate_constant_per_second": {"r²SCAN+rVV10": [11.5, 11.5, 11.5], "rev-vdW-DF2": [10.9, 11.0, 11.0], "optB88-vdW": [11.2, 11.2, 11.2], "HSE06-D3(BJ)": [11.1, 11.2, 11.2], "ωB97M-V": [11.7, 11.7, 11.6], "spread": [0.8, 0.7, 0.6]}}}, "fastest_reaction_by_r²SCAN+rVV10_at_250_C": {"equation": "Mo(CO)₅* + H₂ → Mo(CO)₅(H₂), which leaves the face", "sort": "displacement of the whole fragment from the face", "lengths_at_its_top_Å": {"Mo–O, parting": 3.05, "Mo–H, forming": 2.65}, "barrier_eV": {"r²SCAN+rVV10": 0.42, "rev-vdW-DF2": 0.44, "optB88-vdW": 0.45, "HSE06-D3(BJ)": 0.39, "ωB97M-V": 0.41, "spread": "0.06 eV (14%)"}, "top_eV": {"r²SCAN+rVV10": 0.35, "rev-vdW-DF2": 0.31, "optB88-vdW": 0.36, "HSE06-D3(BJ)": 0.29, "ωB97M-V": 0.36, "spread": "0.07 eV (20%)"}, "reaction_energy_with_the_by_product_in_the_gas_eV": {"r²SCAN+rVV10": 0.83, "rev-vdW-DF2": 0.69, "optB88-vdW": 1.06, "HSE06-D3(BJ)": 0.88, "ωB97M-V": 0.79, "spread": "0.37 eV (45%)"}, "desorption_barrier_of_the_by_product_eV": {"r²SCAN+rVV10": 0.82, "rev-vdW-DF2": 0.72, "optB88-vdW": 0.97, "HSE06-D3(BJ)": 0.97, "ωB97M-V": 0.81, "spread": "0.25 eV (30%)"}, "vibrations": "calculated", "log10_prefactor_per_second_at_250_C": 10.7}, "log10_rate_of_the_fastest_reaction_per_site_per_second": {"r²SCAN+rVV10": [0.0, 1.2, 1.9], "rev-vdW-DF2": [0.7, 1.6, 2.2], "optB88-vdW": [-2.5, -0.1, 1.4], "HSE06-D3(BJ)": [-0.3, 1.5, 2.3], "ωB97M-V": [0.1, 1.2, 1.9], "spread": [3.2, 1.7, 0.9]}, "other_reactions": [{"equation": "Mo(CO)₅* + H₂ → Mo(CO)₄(H₂)* + CO", "doubts": ["Some of these results are doubtful; see the notes after them."], "r²SCAN+rVV10": {"top_eV": 1.08, "reaction_energy_with_the_by_product_in_the_gas_eV": 0.98}, "notes_on_the_results": {"doubts": ["Its saddle is DFT's version of a proposed path's top, and wasn't joined to the reactants and the product, so a higher one may lie on the way."]}}], "notes_on_the_results": {"doubts": ["D3's coefficients for Mo switch near these structures, by a step of about 0.08 eV for each such atom, so HSE06-D3(BJ)'s values are less sure."]}}}, "comparison": {"about": "These are calculated steps on ideal slabs, and no forecast of whether or where a film grows, even where the methods agree. A rule that we built on such steps called 22 of 50 published cases of selective deposition rightly (44%), where always saying “no selectivity” gets 25. What follows comes from the same states as the rates above. The precursor's uptake is how often an empty site gains it for at least a second. Where the bound molecule stays that long, every collision is assumed to count, less any that a calculated saddle before that state turns back. Otherwise it's the collisions times the chance of its likeliest reaction that leaves its central atom there. It has a range where a product can fall back or carry that atom off, or where the whole molecule, if it ignored its neighbours, would fill most sites but leaves within a second, as the further step that uses that state up takes a second or no time. Where r²SCAN+rVV10 has a by-product leave within that second, its calculated exit is the further step, and gives no range.", "log10_of_the_precursor's_uptake_on_H-terminated Si(110)_over_that_on_SiO₂": {"r²SCAN+rVV10": [-8.6, -6.7, -5.5], "rev-vdW-DF2": [-7.0, -5.5, -4.4], "optB88-vdW": [-9.1, -7.1, -5.8], "HSE06-D3(BJ)": [-7.9, -6.2, -5.0], "ωB97M-V": [-8.4, -6.6, -5.3], "spread": [2.1, 1.6, 1.4]}, "at_250_C": "By r²SCAN+rVV10, on H-terminated Si(110) the precursor is taken up by reacting (Mo(CO)₆ → Mo(CO)₅* + CO), at under 10^-10 s⁻¹. On SiO₂ the precursor is taken up by reacting (Mo(CO)₆ → Mo(CO)₅* + CO), at about 10^-5 s⁻¹. Its calculated uptake is at least tenfold faster on SiO₂ by all 5 methods. It's under 10^-4 s⁻¹ on both by r²SCAN+rVV10 and rev-vdW-DF2."}, "run_times": {"about": "Measured hours of all the calculations that this pair draws on, most of which other records share. A card is a GPU.", "programs": ["dft", "dft", "PET-MAD-S 1.6.0", "dft-python", "simple-dftd3 1.7"], "r²SCAN+rVV10": {"core_hours": 229.97}, "rev-vdW-DF2": {"core_hours": 8.27}, "optB88-vdW": {"core_hours": 7.12}, "HSE06-D3(BJ)": {"core_hours": 30.99, "card_hours": 0.04}, "ωB97M-V": {"core_hours": 183.84, "card_hours": 0.08}, "searches, and other runs": {"core_hours": 116.11, "card_hours": 0.1}}}